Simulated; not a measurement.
{"formula": "ScSi", "space_group": "Cmcm", "property": "the formation energy and the cohesive energy", "method": {"name": "the RPA on formation and cohesion, starting from the crystal as relaxed in r²SCAN", "program": "VASP 6.6.1", "as_run": ["VASP calculated the energy by the RPA, with exact exchange, on r²SCAN's orbitals, for the structure that r²SCAN relaxed, and moved no atom."], "by_quantity": ["formation energy, cohesive energy: RPA"], "in_general": "Exact exchange plus correlation in the random-phase approximation (RPA), on r²SCAN's orbitals, for the relaxed crystal, its elements and most free atoms, without vibrations. It takes metals and magnets. In our tests it missed 41 measured formation enthalpies by 0.05 eV per atom on average, and r²SCAN by 0.07. Twelve light insulators' cohesive energies were 0.1 to 0.4 eV per atom below the measurements in Goldzak et al. (2022). VASP gives the exchange and correlation energies. In a second check, our DFT code repeats them for the crystal and most elements, but no free atom. Our own scripts combine and extrapolate runs with several cutoffs, k-meshes, boxes and frozen cores.", "caveats": ["The error is judged from the changes with the k-mesh and from tests against a second program. The cohesive energy's error also has an allowance for the free atoms, which is largest, and partly a guess, for an open d shell. Both errors leave out the RPA's own error.", "The RPA's orbitals, r²SCAN's and not PBEsol's, were chosen here partly because they matched measured energies and volumes slightly better, in tests that may have included this crystal."]}, "notes": ["VASP calculated the energy by the RPA, with exact exchange, on r²SCAN's orbitals, for the structure that r²SCAN relaxed, and moved no atom.", "The exact exchange has a correction for the frozen outer core of Si, from separate runs with and without those shells in the valence.", "The error is judged from the changes with the k-mesh and from tests against a second program. The cohesive energy's error also has an allowance for the free atoms, which is largest, and partly a guess, for an open d shell. Both errors leave out the RPA's own error. Between two forms of one formula the elements cancel, which usually leaves an error of 0.01 to 0.025 eV per atom. The calculations went as far as 96 k-points for ScSi, with reduced cutoffs on the finest mesh."], "values": {"formation_energy_by_the_RPA_in_eV_per_atom": -0.79, "cohesive_energy_by_the_RPA_in_eV_per_atom": 4.99}, "structure": {"cell": {"a": 3.992, "b": 9.892, "c": 3.663}, "sites": [["Sc", "4c", 0, 0.139, 0.25], ["Si", "4c", 0, 0.4193, 0.25]], "relaxed_in": "r²SCAN", "starting_structure": "a calculated one from the Materials Project"}, "notes_on_the_results": {"notes": ["Formation energy by the RPA: −0.79 ± 0.04 eV per atom, from hcp Sc (space group P6_3/mmc) and Si (space group Fd-3m), whose energies were found beforehand. Solid Sc and Si are as r²SCAN+rVV10 relaxed them.", "r²SCAN itself gives a formation energy of −0.870 eV per atom. From the RPA's forms of the elements, without the false moments that it gives metallic Sc, it would give about −0.89.", "Cohesive energy by the RPA: 4.99 ± 0.14 eV per atom, from free atoms, without zero-point motion. For comparison, it gives 3.9 ± 0.3 for hcp Sc and 4.46 for Si, in eV per atom.", "r²SCAN itself gives a cohesive energy of 5.22 eV per atom. On the same structure as the RPA, exact exchange alone gives 2.3 eV per atom."], "on_the_method": {"uncertainty_of_the_calculation": {"formation energy": "0.04 eV per atom", "cohesive energy": "0.14 eV per atom"}}}, "run_times": {"this_calculation": ["Choice of k-meshes: 1 s on 4 vCPUs (AMD EPYC).", "VASP, r²SCAN ground state (4 atoms, 18×18×18 k-mesh): 4.5 min on 16 vCPUs (Intel Xeon).", "VASP, RPA@r²SCAN total energy with its ground state (4 atoms, 3×3×3 k-mesh, 460 eV cutoff, all bands, 307 eV response cutoff): 12 min on 32 vCPUs (AMD EPYC).", "VASP, EXX@r²SCAN energy with its ground state, 2 runs (4 atoms, 36 k-points): 24 to 30 s each on 16 vCPUs (Intel Xeon).", "VASP, RPA@r²SCAN total energy at reduced cutoffs with its ground state, 2 runs (4 atoms, 380 eV cutoff, bands to 203 eV, 138 eV response cutoff): 1.9 min (3×3×3 k-mesh) and 3.8 min (45 k-points) on 16 vCPUs (AMD EPYC).", "VASP, RPA@r²SCAN total energy at reduced cutoffs with its ground state (4 atoms, 96 k-points, 380 eV cutoff, bands to 203 eV, 138 eV response cutoff): 8.0 min on 32 vCPUs (AMD EPYC).", "Together these used 14 vCPU-hours."]}}